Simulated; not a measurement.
{"formula": "Y4CoAt5", "space_group": "C2/m", "property": "Bader charges", "method": {"name": "r²SCAN+rVV10, with Bader's analysis of the density", "program": "our DFT code", "known_error": "In our tests on over 100 crystals, our DFT code's and VASP's mean charges of an element differed by 0.01 e in the median, and by about 0.3 e at most, in perchlorates, where our DFT code's match a calculation with all the electrons."}, "notes": ["Sites are numbered by element in the order of the structure's list, and are given only where an element's atoms differ by 0.05 e or more.", "A Bader charge is not an oxidation state: in a salt it's usually smaller, and in an alloy it also counts how the atoms share the space.", "Our own script averages the atoms' charges, and gives any maximum of the density on a bond between two like atoms of a non-metal or metalloid to those atoms.", "Electrons between the atoms, as in an electride, count as an atom's unless the density has a maximum there.", "The values leave out spin–orbit coupling.", "The remaining notes are on the crystal's structure and ground state.", "Nearly all the compounds of At from which the hull is built are copies of like elements' compounds, so a missing competing phase is likelier than usual."], "caution": "The crystal's structure or ground state is in some doubt; see the notes after the results.", "structure": {"cell": {"a": 19.521, "b": 4.112, "c": 8.895, "beta": 103.06}, "sites": [["Y", "4i", 0.1384, 0, 0.0695], ["Y", "4i", 0.5, 0, 0.1951], ["Co", "2a", 0, 0, 0], ["At", "2c", 0, 0, 0.5], ["At", "4i", 0.3246, 0, 0.1804], ["At", "4i", 0.3306, 0, 0.6487]], "relaxed_in": "r²SCAN+rVV10", "starting_structure": "a guess, made by putting other elements into another crystal's structure, with its cell estimated from like compounds, by learned potentials and a fit to DFT's volumes"}, "values": {"mean_charges_e": {"Y": 1.56, "Co": -2.63, "At": -0.72}, "charges_of_unlike_sites_e": {"Y1": 1.6, "Y2": 1.52, "At1": -0.76, "At2": -0.73, "At3": -0.7}, "mean_basin_volumes_Å3": {"Y": 18.2, "Co": 33.2, "At": 48.3}}, "ground_state": {"method": "r²SCAN+rVV10", "program": "our DFT code", "energy_above_hull_meV_per_atom": 2, "magnetic_order": "antiferromagnetic"}, "notes_on_the_results": {"notes": ["The remaining notes are on the crystal's structure and ground state.", "r²SCAN puts the magnetic metals Cr, Fe and Co too low in energy beside many of their compounds, so one that has been made can seem unstable, most of all where that element is among its competing phases. Spin–orbit coupling, left out unless a result names it, is strong in At. In our r²SCAN tests it raised four astatides' formation energies by 0.2 eV per At atom, lowered KAtF₄'s by as much, and narrowed the astatides' gaps by up to 0.9 eV.", "Only some starts reach its moments, and DFT often gives such a metal moments that the real one lacks, so this one's may not be real."]}, "run_times": {"this_property": ["Our DFT code, r²SCAN+rVV10 single point with Bader charges (20 atoms, 144 k-points, spin-polarised): 17 min on 16 vCPUs (Intel Xeon)."]}}